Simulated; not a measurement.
{"formula": "CsRb2ZnH5", "space_group": "I4/mcm", "property": "electric field gradients and quadrupole couplings", "method": {"name": "r²SCAN", "program": "dft", "known_error": "In our tests on 74 crystals, 83 quadrupole couplings of various elements lay typically 10% from the measured ones, and within 25% four times in five, though small ones can be far off."}, "notes": ["The gradients are for atoms at rest. Vzz is the tensor's principal value of largest size. A coupling is the size of eQVzz/h, for the isotope's tabulated quadrupole moment Q (Stone, IAEA, INDC(NDS)-0833, 2021). A site's number counts its element's sites in the structure's order.", "Our tests had no ²H.", "The remaining notes are on the crystal's structure and ground state.", "The gap in r²SCAN is typically 20 to 30% too narrow, by our tests."], "structure": {"cell": {"a": 7.938, "c": 11.892}, "sites": [["Cs", "4a", 0, 0, 0.25], ["Rb", "8h", 0.1782, 0.6782, 0], ["Zn", "4b", 0, 0.5, 0.25], ["H", "4c", 0, 0, 0], ["H", "16l", 0.1179, 0.6179, 0.3337]], "relaxed_in": "r²SCAN", "starting_structure": "a calculated one from the Alexandria database"}, "values": {"sites": {"Cs": {"Vzz_1e21_V_per_m2": -5.31, "asymmetry": 0.0, "isotope": "133Cs", "quadrupole_coupling_size_MHz": 0.441, "highest_NQR_line_MHz": 0.094}, "Rb": {"Vzz_1e21_V_per_m2": -3.21, "asymmetry": 0.0, "isotope": "87Rb", "quadrupole_coupling_size_MHz": 10.4, "highest_NQR_line_MHz": 5.18}, "Zn": {"Vzz_1e21_V_per_m2": -1.0, "asymmetry": 0.0, "Vzz_axis": "along c", "isotope": "67Zn", "quadrupole_coupling_size_MHz": 2.94, "highest_NQR_line_MHz": 0.882}, "H1": {"Vzz_1e21_V_per_m2": 0.012, "asymmetry": 0.0, "isotope": "2H", "quadrupole_coupling_size_MHz": 0.0008, "highest_NQR_line_MHz": 0.0006}, "H2": {"Vzz_1e21_V_per_m2": 0.69, "asymmetry": 0.02, "isotope": "2H", "quadrupole_coupling_size_MHz": 0.048, "highest_NQR_line_MHz": 0.036}}}, "ground_state": {"method": "r²SCAN", "program": "dft", "energy_above_hull_meV_per_atom": 2, "magnetic_order": "none"}, "run_times": {"this_property": ["r²SCAN single point with electric field gradients (18 atoms, 5×5×5 k-mesh): 12 s on 4 vCPUs (Intel Xeon)."]}}